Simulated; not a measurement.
{"formula": "CaAl2Si2O7(OH)2·H2O", "space_group": "Pna2_1", "property": "refractive index and optical absorption", "method": {"name": "r²SCAN by independent particles, moved to HSE06's gap, without excitons, local fields, phonons or spin–orbit coupling", "program": "dft", "known_error": "In our tests on 54 crystals with direct gaps over 1.2 eV, it missed the refractive index measured below the gap by 3% on average, while Abbe numbers were about a quarter too high, and absorption near the edge was often only half the measured."}, "notes": ["The onsets share the error of HSE06's gap. In our tests on 19 crystals other than halides to which it gave over 6 eV, HSE06 missed the measured gap, mostly an edge of absorption, by 0.65 eV on average, and was usually too narrow.", "The remaining notes are on the crystal's structure and ground state.", "The gap in r²SCAN is typically 20 to 30% too narrow, by our tests."], "structure": {"cell": {"a": 13.076, "b": 8.758, "c": 5.866}, "sites": [["Ca", "4a", 0.2483, 0.0812, -0.0249], ["Al", "4a", -0.0018, 0.5031, 0.2441], ["Al", "4a", -0.001, 1.0003, 0.7383], ["H", "4a", 0.0251, 0.7816, 0.4892], ["H", "4a", 0.105, 0.3304, 0.0139], ["H", "4a", 0.1706, 0.8776, 0.4978], ["H", "4a", 0.2229, 0.4447, 0.9224], ["Si", "4a", 0.1316, 0.2292, 0.489], ["Si", "4a", 0.1344, 0.7267, 0.9921], ["O", "4a", 0.0397, 0.3801, 0.9994], ["O", "4a", 0.0501, 0.888, 0.4901], ["O", "4a", 0.0627, 0.3864, 0.4884], ["O", "4a", 0.0656, 0.8839, 0.9846], ["O", "4a", 0.1182, 0.127, 0.2611], ["O", "4a", 0.1139, 0.1292, 0.7168], ["O", "4a", 0.125, 0.6153, 0.7715], ["O", "4a", 0.1166, 0.626, 0.2192], ["O", "4a", 0.2466, 0.861, 0.506], ["O", "4a", 0.2488, 0.2992, 0.4999]], "relaxed_in": "r²SCAN", "starting_structure": "a measured one from the Crystallography Open Database"}, "values": {"refractive_index_at_long_wavelengths": 1.64, "electronic_permittivity": 2.7, "refractive_index_at_589_nm": 1.66, "refractive_index_at_589_nm_by_polarisation": {"along a": 1.67, "along b": 1.65, "along c": 1.64}, "birefringence_at_long_wavelengths": 0.026, "birefringence_at_589_nm": 0.027, "abbe_number": 83, "onset_of_direct_absorption_at_1_per_μm_eV": 7.61, "onset_above_band_gap_eV": 0.48, "onset_of_direct_absorption_at_10_per_μm_eV": 8.66, "direct_absorption_at_589_nm_per_μm": 0, "efficiency_of_an_ideal_solar_cell_0.5_μm_thick_by_direct_absorption_percent": 0.0}, "measured": ["Measured on CaAl2Si2O7(OH)2(H2O) (lawsonite, Cmcm): size of the birefringence 0.019 (at 589 nm).", "Measured on CaAl2Si2O7(OH)2(H2O) (lawsonite, Cmcm): size of the birefringence 0.02 (at 589 nm, gamma minus alpha)."], "ground_state": {"method": "r²SCAN", "program": "dft", "energy_above_hull_meV_per_atom": 0, "magnetic_order": "none"}, "notes_on_the_results": {"notes": ["Every transition is moved up by 1.11 eV, which makes the least direct gap 7.13 eV, as in HSE06. That is also its band gap.", "The transition across r²SCAN's least direct gap, at Γ, is weak: its Kane energy 2|p|²/m is 0.74 eV, as a mean over polarisations (0.00 along a, 0.00 along b and 2.2 along c). That is summed over the 2 transitions within about 0.03 eV of the lowest. The first transition at that point whose mean Kane energy is 1 eV or more lies 0.53 eV higher.", "Direct absorption that is under 1 per μm, but can still matter in a thick piece, begins at the least direct gap of 7.13 eV.", "Some polarisation reaches 1 per μm at 7.19 eV, and at 7.68 eV all of them do, a spread of 0.49 eV. By axis, it is first reached at 7.68 eV along a, 7.65 eV along b and 7.19 eV along c.", "Up to 14 eV, the mean ε₂, smoothed by 0.1 eV, has peaks of 2.1 at 10.0 eV and 3.1 at 13.2 eV."]}, "run_times": {"this_property": ["HSE06 single point with band energies (76 atoms, 18 k-points, bands at 6 k-points): 54 s on 32 vCPUs (AMD EPYC).", "r²SCAN single point with independent-particle optics (76 atoms, 36 k-points, 18-point k-mesh for the optics, 377 bands, k·p interpolation between the k-points): 95 s on 16 vCPUs (AMD EPYC).", "r²SCAN single point with independent-particle optics (76 atoms, 36 k-points, 1 k-point for the optics, 146 empty bands): 53 s on 16 vCPUs (AMD EPYC).", "Together these used 68 vCPU-minutes."]}}